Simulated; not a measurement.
{"formula": "BaSr3Te4", "space_group": "Pm-3m", "property": "phonon spectrum", "method": {"name": "harmonic phonons by finite displacements in r²SCAN+rVV10", "program": "The DFT code for the forces and phonopy 4.13 for the interpolation, with our own scripts for the force constants and sums", "known_error": "In our tests of r²SCAN on insulators without moments, the highest optical frequency at Γ, without any longitudinal shift, was typically 1.3% from the measured one (91 crystals) and the entropy at 298 K 1.2% (62), with nine in ten within about 6 and 4%, but one soft polar mode was 30% too low."}, "notes": ["The force constants are from frozen waves at 6 distinct wavevectors, on a superlattice that is at least 23 Å across.", "The LO–TO splitting is from Born charges and ε∞ found by perturbation theory with r²SCAN.", "The optical frequencies at Γ are without the shift of the longitudinal modes.", "The sums over the modes are given whether or not the crystal survives to each temperature, and leave out anharmonicity and thermal expansion.", "An instability between the calculated wavevectors could be missed, as could a weak one to a uniform strain.", "The Debye temperature is that of a Debye spectrum with the same mean frequency, and can lie far from the usual one, which rests on the sound waves.", "The dispersion's lines are in the reciprocal axes of the conventional cell, and run from Γ up to the wave that doubles the primitive cell. A point with * is interpolated, which is least sure for the lowest branches, and can make a real mode imaginary. At ζ = 0 the longitudinal modes have their shift for that direction.", "The values leave out spin–orbit coupling.", "The remaining notes are on the crystal's structure and ground state.", "The gap in r²SCAN+rVV10 is typically 20 to 30% too narrow, by our tests.", "With spin–orbit coupling a gap in r²SCAN+rVV10 is usually too narrow, so it needn't be nearer the real one than the gap without."], "values": {"has_imaginary_modes": false, "highest_frequency_cm-1": 160, "optical_frequencies_at_gamma_cm-1": [45, 45, 45, 49, 49, 49, 72, 72, 72, 110, 110, 110, 111, 111, 111, 115, 115, 115, 132, 132, 132], "highest_longitudinal_frequency_at_gamma_cm-1": 160, "frequencies_at_zone_boundary_cm-1": {"X": [34, 34, 37, 37, 60, 60, 66, 66, 84, 85, 87, 103, 104, 104, 111, 111, 112, 112, 115, 115, 122, 129, 132, 132], "M": [45, 55, 55, 56, 76, 78, 78, 88, 89, 89, 89, 92, 95, 95, 106, 110, 113, 113, 114, 126, 126, 129, 132, 132], "R": [77, 77, 77, 79, 79, 79, 88, 88, 89, 89, 89, 89, 89, 89, 102, 102, 102, 105, 105, 119, 139, 139, 139, 143]}, "dispersion_cm-1": {"(ζ, 0, 0)": {"ζ = 0": [0, 0, 0, 45, 45, 45, 49, 49, 49, 72, 72, 73, 110, 110, 111, 111, 111, 115, 115, 115, 128, 132, 132, 160], "ζ = 1/8*": [10, 10, 25, 45, 45, 49, 49, 52, 54, 72, 72, 77, 110, 110, 111, 111, 111, 114, 115, 115, 127, 132, 132, 158], "ζ = 1/4*": [20, 20, 44, 44, 49, 53, 53, 66, 69, 70, 70, 89, 110, 111, 111, 111, 112, 112, 115, 115, 123, 132, 132, 152], "ζ = 3/8*": [28, 28, 40, 40, 57, 57, 68, 68, 69, 79, 86, 97, 107, 110, 111, 111, 112, 112, 115, 115, 116, 132, 132, 141], "ζ = 1/2": [34, 34, 37, 37, 60, 60, 66, 66, 84, 85, 87, 103, 104, 104, 111, 111, 112, 112, 115, 115, 122, 129, 132, 132]}, "(ζ, ζ, 0)": {"ζ = 0": [0, 0, 0, 45, 45, 45, 49, 49, 49, 72, 72, 73, 110, 110, 111, 111, 111, 115, 115, 115, 128, 132, 132, 160], "ζ = 1/8*": [15, 24, 31, 46, 50, 51, 52, 53, 57, 71, 76, 76, 109, 111, 111, 111, 113, 113, 115, 115, 127, 131, 132, 158], "ζ = 1/4": [29, 46, 48, 52, 58, 62, 64, 65, 68, 78, 83, 84, 104, 108, 111, 111, 112, 113, 115, 117, 125, 127, 132, 152], "ζ = 3/8*": [41, 50, 54, 62, 64, 73, 75, 80, 81, 86, 88, 96, 96, 100, 109, 110, 112, 112, 114, 120, 125, 126, 132, 142], "ζ = 1/2": [45, 55, 55, 56, 76, 78, 78, 88, 89, 89, 89, 92, 95, 95, 106, 110, 113, 113, 114, 126, 126, 129, 132, 132]}, "(ζ, ζ, ζ)": {"ζ = 0": [0, 0, 0, 45, 45, 45, 49, 49, 49, 72, 72, 73, 110, 110, 111, 111, 111, 115, 115, 115, 128, 132, 132, 160], "ζ = 1/8*": [26, 26, 35, 51, 51, 52, 55, 57, 57, 76, 76, 76, 109, 109, 109, 113, 113, 114, 114, 116, 127, 131, 131, 158], "ζ = 1/4*": [49, 49, 60, 62, 62, 68, 73, 74, 74, 80, 80, 81, 104, 105, 105, 108, 108, 116, 116, 117, 129, 129, 129, 153], "ζ = 3/8*": [68, 68, 70, 74, 74, 81, 84, 84, 85, 85, 85, 93, 95, 97, 97, 104, 104, 111, 111, 117, 135, 135, 137, 146], "ζ = 1/2": [77, 77, 77, 79, 79, 79, 88, 88, 89, 89, 89, 89, 89, 89, 102, 102, 102, 105, 105, 119, 139, 139, 139, 143]}}, "density_of_states": {"bin_width_cm-1": 10, "percent_of_modes": [0, 0, 1, 2, 5, 8, 10, 11, 10, 7, 13, 16, 6, 7, 3, 1]}, "mean_frequency_cm-1": 92, "mean_frequency_by_element_cm-1": {"Ba": 95, "Sr": 99, "Te": 87}, "debye_temperature_of_the_mean_frequency_K": 177, "widest_gap_cm-1": 0, "zero_point_energy_meV_per_atom": 17.2, "vibrational_free_energy_meV_per_atom": {"50 K": 16, "100 K": 8, "200 K": -23, "298 K": -66, "600 K": -243, "1000 K": -537}, "vibrational_entropy_J_per_K_mol_atoms": {"50 K": 8.5, "100 K": 21.2, "200 K": 37.1, "298 K": 46.8, "600 K": 64.1, "1000 K": 76.8}, "isochoric_heat_capacity_J_per_K_mol_atoms": {"50 K": 14.4, "100 K": 21.4, "200 K": 24.0, "298 K": 24.5, "600 K": 24.8, "1000 K": 24.9}, "isochoric_specific_heat_at_298_K_J_per_g_K": 0.215, "mean_on_site_force_constant_N_per_m": {"Ba": 82, "Sr": 55, "Te": 63}, "rms_displacement_along_one_axis_at_298_K_Å": {"Ba": 0.105, "Sr": 0.114, "Te": 0.109}, "rms_displacement_along_one_axis_at_0_K_Å": {"Ba": 0.039, "Sr": 0.047, "Te": 0.042}}, "structure": {"cell": {"a": 6.766}, "sites": [["Ba", "1a", 0, 0, 0], ["Sr", "3c", 0, 0.5, 0.5], ["Te", "1b", 0.5, 0.5, 0.5], ["Te", "3d", 0.5, 0, 0]], "relaxed_in": "r²SCAN+rVV10", "starting_structure": "a calculated one from the Alexandria database"}, "ground_state": {"method": "r²SCAN+rVV10", "program": "dft", "energy_above_hull_meV_per_atom": 20, "magnetic_order": "none"}, "notes_on_the_results": {"notes": ["The zone's boundary is listed only where a wave doubles the cell. The softest mode there has 51% of its kinetic energy on Te, 35% on Ba and 14% on Sr, and moves the atoms mostly across the wavevector. Ba moves furthest.", "The spectrum has no gap wider than 6 cm⁻¹."]}, "run_times": {"this_property": ["r²SCAN+rVV10 single point (8 atoms, 128 k-points): 14 s on 4 vCPUs (AMD EPYC).", "r²SCAN+rVV10 single point, 18 runs: from 12 s (8 atoms, 128 k-points) to 56 s (32 atoms, 32 k-points) on 16 vCPUs (AMD EPYC), summing to 9.8 min.", "r²SCAN DFPT permittivity and Born charges with their ground state (8 atoms, 54 k-points, further k-points of its own for the field's response): 34 s on 4 vCPUs (AMD EPYC).", "phonopy, phonon spectrum and thermal properties from given force constants (8 atoms): 3 s on 4 vCPUs (AMD EPYC).", "phonopy, phonon density of states from given force constants (8 atoms): 3 s on 4 vCPUs (AMD EPYC).", "phonopy, phonon dispersion from given force constants (8 atoms): 2 s on 4 vCPUs (AMD EPYC).", "Together these used 2.7 vCPU-hours."]}}